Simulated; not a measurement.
{"formula": "Ta2CS2", "space_group": "P-3m1", "property": "relaxed structure and formation energy", "method": {"name": "r²SCAN+rVV10", "program": "dft", "known_error": "On layered crystals in our tests, it missed measured formation enthalpies by 0.08 eV per atom and volumes by 1.9% on average. Its competing phases and elements may have used any of our builds. Put on one zero, their energies agreed within 0.13 meV per atom in nine of ten, but about one magnetic run in fifty ended in another state."}, "notes": ["A learned potential took the relaxation's first steps, and DFT finished it. No distortion of lower symmetry was looked for, except any that an order of spins or orbitals brings, so the crystal may be unstable against one.", "The values with spin–orbit coupling rest on a further run, with no atom moved. All the others leave it out.", "The hull is built from a list of measured and predicted phases of these elements, in the same method. Most of those were relaxed by a learned potential and then loosely by DFT, which in a few left the potential's cell as it was.", "In our tests the cohesive energies of 22 transition metals missed by 0.4 eV per atom on average, and a compound carries its elements' errors in proportion.", "The states at the Fermi level are averaged over about 0.1 eV.", "The formation energy is relative to bcc Ta, graphite and orthorhombic S₈."], "structure": {"cell": {"a": 3.275, "c": 8.623}, "sites": [["Ta", "2d", "1/3", "2/3", 0.1369], ["C", "1a", 0, 0, 0], ["S", "2d", "1/3", "2/3", 0.6769]], "relaxed_in": "r²SCAN+rVV10", "before_relaxation": {"source": "a calculated one from the Materials Project", "space_group": "P-3m1", "cell": {"a": 3.287, "c": 8.824}, "sites": [["Ta", "2d", "1/3", "2/3", 0.1342], ["C", "1a", 0, 0, 0], ["S", "2d", "1/3", "2/3", 0.6841]]}}, "values": {"formation_energy_eV_per_atom": -1.082, "energy_above_hull_meV_per_atom": 14, "cohesive_energy_eV_per_atom": 7.19, "band_gap_eV": 0.0, "states_at_fermi_level_per_eV_per_atom": 0.26, "unenhanced_sommerfeld_coefficient_mJ_per_K2_per_mol_of_atoms": 0.61, "density_g_per_cm3": 9.08, "volume_Å3_per_atom": 16.02, "magnetic_order": "none", "formation_energy_with_spin_orbit_eV_per_atom": -1.076, "band_gap_with_spin_orbit_eV": 0.0, "states_at_fermi_level_with_spin_orbit_per_eV_per_atom": 0.26, "dimensions_of_bonding": 2, "is_polar": false, "nearest_neighbours_Å": {"Ta–C": 2.23, "Ta–S": 2.48}, "neighbours": {"Ta": "3 C at 2.23 Å and 3 S at 2.48 Å [TaC₃S₃ octahedron, angles 83 to 95°]", "C": "6 Ta at 2.23 Å", "S": "3 Ta at 2.48 Å"}, "shortest_distances_of_other_pairs_Å": {"Ta–Ta": 3.02}, "lowest_mixture_of_other_formulas": [{"formula": "Ta3S5", "space_group": "P1", "share_of_atoms": 0.64, "formation_energy_eV_per_atom": -1.266, "structure_is_by_analogy": true}, {"formula": "TaC", "space_group": "Fm-3m", "share_of_atoms": 0.32, "formation_energy_eV_per_atom": -0.721, "structure_is_from": "the Materials Project"}, {"formula": "C", "share_of_atoms": 0.04}], "energy_above_that_mixture_meV_per_atom": -41}, "notes_on_the_results": {"notes": ["Through its 3 C and 3 S, Ta shares edges with 9 Ta, and corners with 3 Ta (Ta–C–Ta 180°).", "The strongest bonds, judged by their lengths, form layers, and the shortest contact between those is S–S at 3.59 Å.", "The crystal lies 14 meV per atom above another structure of this formula, one from our own calculations in space group P3m1. That structure has a formation energy of −1.096 eV per atom and 15.8 Å³ per atom, and is listed with 5 atoms in its primitive cell. On its own mesh of k-points, that structure's gap is zero in r²SCAN+rVV10.", "No lower state came from starting with parallel spins.", "Its electrons could fill whole bands, but these overlap the next by at least 1.43 eV."]}, "run_times": {"relaxation_and_ground_state": ["r²SCAN+rVV10 single point, 4 runs (5 atoms): from 6 s to 8 s (both of those: 432 k-points, spin-polarised, light settings) on 4 vCPUs (AMD EPYC), summing to 28 s.", "r²SCAN+rVV10 relaxation, 2 runs (5 atoms): 8 s (1,125 k-points, 6 steps) and 9 s (605 k-points, 8 steps) on 16 vCPUs (AMD EPYC).", "r²SCAN+rVV10 single point with band energies (5 atoms, 576 k-points, bands at 323 k-points): 6 s on 16 vCPUs (AMD EPYC).", "r²SCAN+rVV10 single point with density of states (5 atoms, 243 k-points, 1,944-point k-mesh for the density of states): 9 s on 4 vCPUs (AMD EPYC).", "r²SCAN+rVV10+SOC single point with density of states (5 atoms, 243 k-points, 1,944-point k-mesh for the density of states): 9 s on 16 vCPUs (AMD EPYC).", "Together these used 11 vCPU-minutes."]}}